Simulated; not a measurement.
{"step": "OH* → H* + O*", "face": "ε-TaN(10-11)", "about": "Part of a network of reactions for the thermal atomic layer deposition of TaN on itself. The slab was cut from the crystal at rev-vdW-DF2's lattice (a = 5.210, c = 2.913 Å), and is 9.2 Å thick, with its lowest 58% of atoms held and N outermost. In rev-vdW-DF2 it had the lowest surface energy of 12 endings with the film's own formula, of 4 low-index faces that aren't polar, each in its smallest cell. In rev-vdW-DF2's tests of this slab with Cl, CO and an adatom, a finer k-mesh than the energies' moved an energy of adsorption by up to 0.02 eV (0.7%), a wider cell (where the site was the same) by 0.006 eV (0.3%), and more held layers by 0.03 eV (1.1%), where the percentages are of those energies' mean size. Vibrations are taken on a rigid slab, so by the reduced mass the stretch of a bond to one of its N, other than H's, can be a quarter or more too low. The film is taken to be this form of the crystal, though it may grow in another, or be amorphous.", "method": "Plane-wave PAW DFT in our DFT code. rev-vdW-DF2 made the structures and vibrations, from starts that learned potentials proposed, and r²SCAN+rVV10, optB88-vdW and RPBE are single points on those structures. optB88-vdW is close kin to rev-vdW-DF2, so their agreement shows little, and RPBE has no dispersion, so it binds large fragments too weakly. A star marks what is adsorbed. Each fragment is alone in its cell on a clean face, where a film that grows is crowded and rough. Energies are electronic, with no zero-point energy unless they say so. The slab is Ta48N48, with its lowest 56 atoms held, in a cell of 1.12 nm² by 25 Å, with a dipole correction. Its k-mesh is 2×2 shifted for structures and 3×3 shifted for energies, which are extrapolated from a Gaussian smearing of 0.2 eV. Each energy had a search for lower electronic states. rev-vdW-DF2's also tested for a magnet, and the other methods have spin only where it found one. Wavenumbers are with the slab held still, so by the reduced mass the stretch of a bond to one of its atoms is too low, by up to about half where that atom is much the lighter. Reactants and products are each at their lowest found, and apart, from runs that aren't among those timed here. Atoms count as bonded within 1.22 times the sum of their covalent radii plus 0.1 Å, and hollows of different stacking aren't told apart.", "search": "The learned potential PET-MAD began 18 scans and 40 guesses with the bonds half made, and refined the lowest, which it also tried at 24 other places. Another learned potential climbed from 32 copies of the lowest tops. DFT tried 2 of the lowest paths, and a lower one may exist. Moves between sites and conformers are taken to be faster than the step. One calculator jumped between all these structures, which is the likely cause of any warning on its trajectory's energy.", "known_errors": ["Against 15 barriers of small molecules on Ru, Rh, Ir and NiAl, derived from measurements (three are those of functionals that match molecular beams, one of them RPBE), the mean absolute error was 0.41 eV (46% of the mean size) in rev-vdW-DF2, 0.50 (55%) in r²SCAN+rVV10, 0.35 (39%) in optB88-vdW and 0.16 (18%) in RPBE. On average rev-vdW-DF2 put the 7 from the gas 0.56 eV (77%) too low, the 5 splittings on the surface 0.29 eV (31%) too low and the 3 recombinations 0.28 eV (22%) too high. In rev-vdW-DF2, 29 differences between them of over 0.2 eV (0.87 on average) were 58% off, and 86% had the right sign. So rev-vdW-DF2 missed our pass mark (0.2 eV and 25%, with differences under 50% off and 85% right in sign). RPBE met it. Trends between faces are barely tested. No measured case had a halogen, a precursor or a large ligand, or was on Mo or a silicide.", "A random 162 steps were searched again on PET-MAD alone, about three times as hard and from another seed. In rev-vdW-DF2 its top was over 0.1 eV lower (about 14% of a typical barrier) in 24, and that much higher in 11. Only 10 of the lower ones were converged saddles that lead to the products, and those were at most 0.5 eV lower.", "As a test of the program alone, VASP made r²SCAN+rVV10 single points on the same structures for 1099 steps of smaller fragments without spin. Its barriers differed from our DFT code's by a mean 0.004 eV (0.6% of their mean size), and by at most 0.03."], "outcome": "The top is a saddle that was converged on DFT's forces, with a negative curvature along its mode. DFT relaxations from its two sides gave the structures before and after it. Those could stop at 0.05 eV/Å, so either may be a shelf and no true minimum.", "top_above_the_reactants_eV": {"rev-vdW-DF2": 0.68, "r²SCAN+rVV10": 0.75, "optB88-vdW": 0.69, "RPBE": 0.64, "range": "0.11 eV, 16% of their mean size (0.07 eV without RPBE)"}, "reaction_energy_eV": {"rev-vdW-DF2": -1.1, "r²SCAN+rVV10": -1.14, "optB88-vdW": -1.15, "RPBE": -1.08, "range": "0.07 eV, 6% of their mean size (0.05 eV without RPBE)", "signs": "agree"}, "rates": {"about": "By transition-state theory, at kT/h over the highest in free energy of the top and the two sides, with no tunnelling, diffusion or count of equivalent paths. Where two fragments meet, a constant is per site, and is to be multiplied by both coverages. The adsorbate's atoms vibrate harmonically on a rigid slab, with imaginary modes and those under 50 cm⁻¹ raised to that, which understates the entropy of what is loosely bound.", "°C": [200, 300, 400], "forward": {"rev-vdW-DF2_zero_point_change_to_the_top_eV": -0.14, "rev-vdW-DF2_prefactor_over_the_top_at_300_°C_per_s": "5.9e+12", "log10_rate_constant_per_s": {"rev-vdW-DF2": [7.0, 8.0, 8.7], "r²SCAN+rVV10": [6.2, 7.4, 8.2], "optB88-vdW": [6.9, 7.9, 8.7], "RPBE": [7.3, 8.3, 9.0], "range": [1.1, 0.9, 0.8], "range_without_RPBE": [0.8, 0.6, 0.5]}}, "backward": {"rev-vdW-DF2_zero_point_change_to_the_top_eV": -0.05, "rev-vdW-DF2_prefactor_over_the_top_at_300_°C_per_s": "1.0e+13", "log10_rate_constant_per_s": {"rev-vdW-DF2": [-5.5, -2.3, 0.1], "r²SCAN+rVV10": [-6.7, -3.2, -0.8], "optB88-vdW": [-6.1, -2.7, -0.3], "RPBE": [-5.0, -1.8, 0.5], "range": [1.7, 1.4, 1.3], "range_without_RPBE": [1.2, 0.9, 0.9]}}}, "in_rev-vdW-DF2": {"apart": {"OH*": "O to 2 Ta", "H*": "H to 2 Ta", "O*": "O to 2 Ta"}, "along_the_path": {"before": {"eV_against_the_top_on_the_structures_mesh": -0.67, "parting_O1–H2_Å": 0.98, "bonded": "O to 2 Ta"}, "top": {"eV_against_the_top_on_the_structures_mesh": 0.0, "parting_O1–H2_Å": 1.29, "bonded": "O to 2 Ta; H to 1 N and 1 Ta"}, "after": {"eV_against_the_top_on_the_structures_mesh": -0.78, "parting_O1–H2_Å": 2.64, "bonded": "O to 2 Ta; H to 1 N"}}, "at_the_top": {"bonds_to_the_slab_Å": {"O1–Ta(s)": [1.99, 2.27], "H2–N(s)": [1.3], "H2–Ta(s)": [2.18]}, "bader_charge_e": -0.65, "bader_charges_e": {"O1": -1.17, "H2": 0.52}, "work_function_eV": {"clean": 4.28, "with_it": 4.4}, "d_band_centre_of_the_bonded_atoms_when_clean_eV": 0.88, "largest_move_of_a_slab_atom_Å": 0.24, "wavenumbers_cm-1": "1484i 251 393 557 1109 1449", "structure_Å": "O1 0.00 0.00 0.72; H2 -1.29 0.07 0.69; Ta(s) -0.85 -1.41 -0.84; Ta(s) 1.17 1.11 -0.45; N(s) -2.38 -0.31 0.09"}}, "run_times": ["a search for a fragment's poses with the learned potential PET-MAD (98 atoms): 215 s on 16 vCPUs (AMD EPYC).", "a search for a step's saddles with the learned potential PET-MAD (98 atoms): 598 s on 16 vCPUs (Intel Xeon).", "rev-vdW-DF2 search for a saddle and its ends in our DFT code, with the learned potential PET-MAD choosing the steps (98 atoms): 2,289 s on 16 vCPUs (Intel Xeon).", "rev-vdW-DF2 relaxation of a slab in our DFT code (96 atoms): 72 s on 16 vCPUs (AMD EPYC).", "rev-vdW-DF2 single point on a slab in our DFT code, with a search for lower electronic states, 3 runs (96 to 98 atoms): 51 to 1,480 s each on 16 vCPUs (Intel Xeon).", "r²SCAN+rVV10 single point on a slab in our DFT code, with a search for lower electronic states, 2 runs (96 to 98 atoms): 336 to 514 s each on 16 vCPUs (Intel Xeon).", "optB88-vdW single point on a slab in our DFT code, with a search for lower electronic states, 2 runs (96 to 98 atoms): 78 to 84 s each on 16 vCPUs (AMD EPYC).", "RPBE single point on a slab in our DFT code, with a search for lower electronic states, 2 runs (96 to 98 atoms): 93 to 153 s each on 16 vCPUs (AMD EPYC, Intel Xeon).", "searches for saddles and their ends with a learned potential, and not DFT (98 atoms): 25 s on one shared H100.", "rev-vdW-DF2 force constants of an adsorbate by finite differences in our DFT code (98 atoms): 336 s on 16 vCPUs (AMD EPYC)."]}